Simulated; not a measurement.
{"formula": "Na2Pu2O7", "space_group": "C2/m", "property": "altermagnetism and spin splitting", "method": {"name": "r²SCAN+U (U = 1 eV on Pu)", "program": "dft", "known_error": "Its classing of a given order agreed with a second analysis for all 137 antiferromagnets in our tests, so it is as sure as the calculated order and structure."}, "notes": ["The values leave out spin–orbit coupling.", "The remaining notes are on the crystal's structure and ground state.", "The moments on plutonium are the spins alone, without the orbital moment, which opposes the spin and is usually as large or larger. The real moments on plutonium, and their order, may be quite different, or they may vanish.", "With spin–orbit coupling a gap in r²SCAN+U is usually too narrow, so it needn't be nearer the real one than the gap without.", "r²SCAN+U can choose the wrong magnetic order, or give one to a crystal that really has none."], "caution": "The crystal's structure or ground state is in some doubt; see the notes after the results.", "structure": {"cell": {"a": 12.532, "b": 8.043, "c": 6.671, "beta": 110.96}, "sites": [["Na", "2a", 0, 0, 0], ["Na", "2b", 0, 0.5, 0], ["Na", "4h", 0, 0.248, 0.5], ["Pu", "4e", 0.25, 0.25, 0], ["Pu", "4i", 0.2572, 0, 0.5444], ["O", "4i", 0.1013, 0, 0.4377], ["O", "4i", 0.2846, 0, 0.9268], ["O", "4i", 0.4142, 0, 0.6354], ["O", "8j", 0.0957, 0.213, 0.9008], ["O", "8j", 0.2397, 0.285, 0.6936]], "relaxed_in": "r²SCAN+U (U = 1 eV on Pu)", "starting_structure": "a guess, made by putting other elements into another crystal's structure, and relaxing or resizing it with learned potentials"}, "values": {"is_altermagnet": false, "largest_spin_moment_within_a_sphere_μB": 2.46, "best_other_order_less_best_altermagnet_meV_per_magnetic_atom": -7.9}, "ground_state": {"method": "r²SCAN+U", "program": "dft", "energy_above_hull_meV_per_atom": 0, "magnetic_order": "antiferromagnetic"}, "notes_on_the_results": {"notes": ["In the calculated order, spins are parallel out to 4.02 Å, and opposed in all of the Pu2–Pu2 pairs at 4.06 Å and in all of the Pu1–Pu2 pairs at 4.12 Å. An element's sites are numbered as they come in the structure. The real crystal's pattern can be another.", "It isn't an altermagnet, since a translation takes one spin's atoms to the other's, which makes the two spins' bands the same at every k-point. Of the orders that were searched, the best altermagnet lies 7.9 meV per Pu higher. That compares the best order of each sort on the structure and k-points of the search's rougher runs, and so leaves out what each gains by relaxing.", "The remaining notes are on the crystal's structure and ground state.", "The ground state's band edges weren't searched for again with spin–orbit coupling, so its gap with that may be too wide."]}}